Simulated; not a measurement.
{"formula": "NaCdInCl6", "space_group": "P-31c", "property": "spin–orbit splittings at the band edges", "method": {"name": "r²SCAN with spin–orbit coupling", "program": "dft", "known_error": "In our tests on 11 semiconductors with no atom heavier than tellurium, r²SCAN's split-off energies were typically 5% under the measured ones (in Carrier and Wei, arXiv:cond-mat/0403409), while its gaps are usually too narrow, and its spin splittings have had only one test against measurement (Sakano et al., arXiv:1205.3005)."}, "notes": ["The bands, and so the gap, were made self-consistent with spin–orbit coupling, with no atom moved.", "The crystal has an inversion, which with time reversal keeps every level twofold, so no band's spins are split.", "Coordinates of k are in the reciprocal axes of the conventional cell.", "The remaining notes are on the crystal's structure and ground state.", "The gap of a halide in r²SCAN+rVV10 is typically 25 to 35% too narrow, by our tests."], "values": {"r²SCAN_gap_without_the_coupling_eV": 4.13, "r²SCAN_gap_with_the_coupling_eV": 4.13, "valence_top_at": "near k = (0.33, −0.17, 0.33)", "conduction_bottom_at": "Γ", "valence_spin_splitting_meV": 0, "valence_spin_splitting_coefficient_α_eV_Å": 0, "conduction_spin_splitting_meV": 0, "conduction_spin_splitting_coefficient_α_eV_Å": 0}, "structure": {"cell": {"a": 6.572, "c": 12.047}, "sites": [["Na", "2b", 0, 0, 0], ["Cd", "2c", "1/3", "2/3", 0.25], ["In", "2d", "2/3", "1/3", 0.25], ["Cl", "12i", 0.0113, 0.359, 0.6296]], "relaxed_in": "r²SCAN+rVV10", "starting_structure": "a calculated one from the Alexandria database"}, "ground_state": {"method": "r²SCAN+rVV10", "program": "dft", "energy_above_hull_meV_per_atom": 0, "magnetic_order": "none"}, "notes_on_the_results": {"notes": ["Without the coupling, neither edge is a threefold level that lies clear of the other bands, so no split-off energy is given."]}, "run_times": {"this_property": ["r²SCAN single point, 2 runs (18 atoms): 10 s (32 k-points) and 18 s (108 k-points) on 4 vCPUs (Intel Xeon).", "r²SCAN single point with band energies (18 atoms, 32 k-points, bands at 31 k-points): 6 s on 16 vCPUs (AMD EPYC).", "r²SCAN single point with band energies, 2 runs (18 atoms, 32 k-points): 20 s (bands at 14 k-points) and 21 s (bands at 11 k-points) on 4 vCPUs (Intel Xeon).", "r²SCAN+SOC single point with band energies (18 atoms, 32 k-points, with a search for the band edges over many further k-points): 11 s on 16 vCPUs (AMD EPYC).", "Together these used 9.1 vCPU-minutes."]}}